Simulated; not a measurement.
{"what": "Modifying a surface, as before an etch: H replaced by Cl, on Ge(111), with one H on each top Ge atom", "coverage": "6 exchanges in the cell, which is 4.8 per nm², or 2/3 for each (1×1) cell of the unreconstructed face", "series": "The coverage changes, through 1, 3, 6 and 9 in the cell.", "method": "Plane-wave PAW DFT in our DFT code, with a smooth cutoff centred on 570 eV, a Γ-centred 3×3 mesh, a dipole correction, and Gaussian smearing of 0.02 eV, extrapolated to zero. Slabs and gases were relaxed in r²SCAN+rVV10. RPBE, rev-vdW-DF2 and HSE06 are single points on the r²SCAN+rVV10 structures and lattice, and of those only rev-vdW-DF2 has dispersion. The cell keeps the untreated lattice, so a modified layer can be strained. Energies have no zero-point, thermal or spin–orbit terms, and none is a barrier. Each slab's energy had a search for lower electronic states, spin-polarised ones included (a lighter one in HSE06). Each gas is the lowest of a few shapes, in each functional's own lowest spin, which needn't be the measured ground state.", "starting_surface": "Ge₅₄H₁₈, over 124.7 Å². The slab was cut from the bulk crystal, with 3 bilayers and an H-capped back. The lowest bilayer and its H are held.", "search": "Basin hopping with short anneals, on the learned potentials PET-MAD-XS and PET-MAD-S (1.6), which have no spin, tried 9,352 structures, with the added atoms on the surface, in its bonds and beneath it. The lowest structures on like materials, at a lower coverage (repeated at other sites) and with other added elements were also tried here, first on a learned potential. The surface's own atoms could move, but none was added or lost beyond the exchange, which fixes only the net composition. A structure didn't count if a molecule had come off (but for a hydride that hydrogen bonds hold), if two like added atoms had bonded, if one lay among the held atoms, or if it stood over 6 Å above the starting top. DFT calculated 14 of them and relaxed 6, with PET-MAD-S choosing the optimiser's steps. The lowest in this cell needn't be the real surface's form, nor one that it can reach.", "known_errors": "This kind's check against measurements passed for structures, and missed for energies and levels. In r²SCAN+rVV10, 25 bond lengths of adatoms on metals, Si and Ge were off by a mean 1.3% (0.03 Å), and the commonest site was right in all 30 layers, though for I on Ni(100) the lowest structure was a rebuilt one, and not the measured overlayer. It overbound H, O, Cl and I on metals by a mean 12% of the bond to the free atom (0.41 eV in 14 cases, against a mark of 8%), and by 28% in the four with a halogen. On those 14, rev-vdW-DF2 erred by 12% and RPBE by 5%. They take the lowest calculated coverage, which can be below the measured one. In r²SCAN+rVV10, eight changes of a work function, ionisation energy or electron affinity were off by a mean 38% (0.51 eV, against a mark of 25%), and 11 of 12 measured signs were right. The largest error was 87% (2.6 eV), for O on diamond, where the search found a rebuilt layer that the real surface needn't have. No binding energy was checked on a semiconductor. Against nine measured enthalpies of reactions among main-group gases, the bare electronic energies were off by a mean 2% (0.16 eV) in r²SCAN+rVV10, 8% in RPBE, 5% in rev-vdW-DF2 and 2% in HSE06. Against four of tungsten's fluorides, which also lack spin–orbit coupling, r²SCAN+rVV10 overbound by a mean 7% (0.9 eV). Removal energies haven't been checked against measurements, and aren't etch rates. They can jump by several eV between coverages, with how well the hole heals. Of about 1,600 whose remaining atoms another calculation also reached, a fifth were over 10% lower with the rest in its lowest known form. RPBE's removal energies can be far below the others'. In one test each on Si, TiN and HfO₂, relaxing the slabs in RPBE at its own volume raised them by 1, 5 and 19% (up to 0.65 eV), which closed under a fifth of that difference. A second search, twice as hard and from another seed, ended over 0.05 eV a cell above or below the first in 3 of 78 plain overlayers, and in 33 of 76 rebuilt layers. Those 33 differed by a median 3% of the mean reaction energy (0.04 eV), and four by over 10%. On the same structures and one k-point, VASP differed from our DFT code by a mean 0.7% in both 173 reaction energies (0.01 eV) and 100 removal energies (0.03 eV).", "lowest_structure_in_r²SCAN+rVV10": "The added atoms lie on the surface, and break none of its back bonds.", "reaction_energies_eV (negative is downhill)": [{"reaction": "H(surface) + HCl(g) → Cl(surface) + H₂(g)", "mean_from_the_starting_surface": {"r²SCAN+rVV10": -0.68, "RPBE": -0.46, "rev-vdW-DF2": -0.69, "HSE06": -0.45}, "methods_on_its_sign": "they agree", "mean_from_3_to_6_in_the_cell": {"r²SCAN+rVV10": -0.62, "RPBE": -0.36, "rev-vdW-DF2": -0.63, "HSE06": -0.38}}, {"reaction": "H(surface) + 1/2 Cl₂(g) → Cl(surface) + 1/2 H₂(g)", "mean_from_the_starting_surface": {"r²SCAN+rVV10": -1.64, "RPBE": -1.36, "rev-vdW-DF2": -1.56, "HSE06": -1.43}, "methods_on_its_sign": "they agree"}], "taking_off_an_atom": {"about": "The energy to take one atom of the surface into the gas, alone or with ligands from within 5 Å. PET-MAD-S ranked up to 12 unlike atoms that have enough within that reach, mostly with only their own and the nearest others, and DFT relaxed what the easiest of those left behind. That had no further search, so each value is an upper bound on its reaction's energy in this cell. A lone atom was taken from a modified site. Bonds and moves are net changes, since a like atom can drop into the hole. Only these products were tried.", "from_this_surface": [{"leaves_as": "GeCl(g)", "its_unpaired_electrons_in_r²SCAN+rVV10": 1, "energy_eV": {"r²SCAN+rVV10": 4.88, "RPBE": 3.12, "rev-vdW-DF2": 3.9, "HSE06": 4.59}, "methods_on_the_sign": "they agree", "bonds_cut": {"Ge–Ge": 3}, "its_ligands": "It had 1 of its 1 ligand already.", "atoms_tried": 3, "largest_move_of_the_rest_Å": 0.24, "doubts": ["Some of these results are doubtful; see the notes after them."], "notes_on_the_results": {"doubts": ["It has little or no gap in r²SCAN+rVV10, and the mesh was chosen for a slab with one.", "In HSE06 the program warned of: unconfirmed state."]}}, {"leaves_as": "GeCl₂(g)", "its_unpaired_electrons_in_r²SCAN+rVV10": 0, "energy_eV": {"r²SCAN+rVV10": 4.1, "RPBE": 2.02, "rev-vdW-DF2": 2.89, "HSE06": 3.71}, "methods_on_the_sign": "they agree", "bonds_cut": {"Ge–Ge": 3, "Ge–Cl": 1}, "its_ligands": "It had 1 of its 2 ligands, and took 1 from other atoms.", "atoms_tried": 3, "largest_move_of_the_rest_Å": 0.51, "doubts": ["Some of these results are doubtful; see the notes after them."], "notes_on_the_results": {"doubts": ["It has little or no gap in r²SCAN+rVV10, and the mesh was chosen for a slab with one."]}}, {"leaves_as": "GeCl₄(g)", "its_unpaired_electrons_in_r²SCAN+rVV10": 0, "energy_eV": {"r²SCAN+rVV10": 5.53, "RPBE": 3.24, "rev-vdW-DF2": 4.38, "HSE06": 4.93}, "methods_on_the_sign": "they agree", "bonds_cut": {"Ge–Ge": 3, "Ge–Cl": 3}, "its_ligands": "It had 1 of its 4 ligands, and took 3 from other atoms.", "atoms_tried": 2, "largest_move_of_the_rest_Å": 0.67, "doubts": ["Some of these results are doubtful; see the notes after them."], "notes_on_the_results": {"doubts": ["It has little or no gap in r²SCAN+rVV10, and the mesh was chosen for a slab with one."]}}], "from_the_starting_surface": [{"leaves_as": "GeH(g)", "its_unpaired_electrons_in_r²SCAN+rVV10": 1, "energy_eV": {"r²SCAN+rVV10": 5.63, "RPBE": 4.2, "rev-vdW-DF2": 4.74, "HSE06": 5.51}, "methods_on_the_sign": "they agree", "bonds_cut": {"Ge–Ge": 3}, "its_ligands": "It had 1 of its 1 ligand already.", "atoms_tried": 2, "largest_move_of_the_rest_Å": 0.19, "doubts": ["Some of these results are doubtful; see the notes after them."], "notes_on_the_results": {"doubts": ["It has little or no gap in r²SCAN+rVV10, and the mesh was chosen for a slab with one."]}}]}, "the_modified_layer": {"about": "All in r²SCAN+rVV10, as means over each group. For the surface's own atoms, two numbers are the values before and after the modification. Bonds are judged by distance. A back bond joins two of the starting surface's atoms, other than H and terminal groups, and counts as broken once it's 25% longer or another atom has gone into it. ICOHP (more negative for a stronger covalent bond, and not a bond energy) and the bond order ICOBI come from our DFT code's own, still provisional projection, and compare only between bonds of the same elements. Bader's charges are left out where their basins are in doubt. Löwdin's depend on the projection, and show only trends.", "added_atoms": [{"atoms": "6 Cl, bonded to 1 Ge", "height_over_those_Å": 2.17, "Bader_charge_e": -0.54, "Löwdin_charge_e": -0.23, "Cl–Ge": {"length_Å": 2.169, "ICOHP_eV": -6.25, "ICOBI": 0.88}}], "lowest_and_highest_added_atom_over_the_starting_top_Å": [0.58, 0.58], "mean_distance_to_the_nearest_like_added_atom_Å": {"Cl": 4.0}, "the_surface's_atoms": [{"atoms": "6 Ge, bonded to 1 Cl of the added atoms", "rise_Å": -0.05, "Bader_charge_e": [0.31, 0.49], "change_of_Löwdin_charge_e": 0.23, "back_bonds_an_atom": {"before": 3.0, "kept": 3.0}, "kept_back_bonds": {"to": "Ge", "length_Å": [2.438, 2.438], "ICOHP_eV": [-5.29, -5.29], "ICOBI": [0.904, 0.865]}}], "broken_back_bonds_in_the_cell": 0}, "levels_eV": {"about": "The edges are the highest filled and lowest empty levels on the mesh, from the vacuum over the top face. The whole slab's are often states of its untreated back, so the upper half's take only levels with a third or more of their weight above about the starting slab's middle, and can jump by 1 eV or more as a level crosses that share. They are a thin slab's, which may be surface states, and aren't the bulk's ionisation energy or electron affinity.", "edges": {"r²SCAN+rVV10": {"before": {"whole_slab": [-4.54, -3.73], "upper_half": [-4.54, -3.73]}, "after": {"whole_slab": [-5.87, -5.11], "upper_half": [-5.87, -5.11]}}, "HSE06": {"before": {"whole_slab": [-4.7, -3.52], "upper_half": [-4.7, -3.52]}, "after": {"whole_slab": [-6.09, -4.96], "upper_half": [-6.09, -4.96]}}}, "rise_of_the_vacuum_level_over_the_held_atoms'_potential": {"r²SCAN+rVV10": 1.37, "RPBE": 1.3, "rev-vdW-DF2": 1.29, "HSE06": 1.42}}, "other_structures": {"others_that_r²SCAN+rVV10_relaxed_to_within_0.01_to_0.2_eV_a_cell": 2, "some_with_other_sites_or_bonds (which needn't be the next lowest)": [{"r²SCAN+rVV10_energy_above_this_one_eV_a_cell": 0.42, "added_atoms": "6 Cl bonded to 1 Ge. Broken bonds of the surface's own: 9. New ones: 9."}]}, "structure": {"about": "Relaxed in r²SCAN+rVV10, in Cartesian Å, and without its 45 deepest atoms.", "cell": [[12.0, 0.0, 0.0], [-6.0, 10.392, 0.0], [0.0, 0.0, 30.0]], "added": ["Cl 6.00 3.47 12.95", "Cl 10.00 3.47 12.95", "Cl 4.00 0.00 12.95", "Cl 4.00 6.93 12.95", "Cl 12.00 0.00 12.95", "Cl 0.00 6.93 12.95"], "others": ["H 2.00 3.47 12.42", "H 8.00 6.93 12.42", "H 8.00 0.00 12.42", "Ge 2.00 3.47 10.89", "Ge 8.00 6.93 10.89", "Ge 8.00 0.00 10.89", "Ge 6.00 3.47 10.78", "Ge 4.00 6.93 10.78", "Ge 10.00 3.47 10.78", "Ge 4.00 0.00 10.78", "Ge 0.00 0.00 10.78", "Ge 0.00 6.93 10.78", "Ge 3.97 4.61 10.05", "Ge 6.02 1.14 10.04", "Ge 6.02 8.07 10.04", "Ge 2.00 1.19 10.04", "Ge 0.02 4.61 10.04", "Ge 9.97 1.14 10.04", "Ge -2.03 8.07 10.04", "Ge 8.00 4.65 10.04", "Ge 2.00 8.11 10.04"]}, "second_search": {"method": "A random sample of series was searched again, twice as hard and from another seed, with the same DFT. The rest of this record is the first search's.", "lowest_structure_in_r²SCAN+rVV10": "The added atoms lie on the surface, and break none of its back bonds.", "mean_energy_of H(surface) + HCl(g) → Cl(surface) + H₂(g), eV": {"r²SCAN+rVV10": -0.68, "RPBE": -0.46, "rev-vdW-DF2": -0.69}, "rise_of_the_vacuum_level_eV": {"r²SCAN+rVV10": 1.37, "RPBE": 1.3, "rev-vdW-DF2": 1.29}}, "run_times": ["r²SCAN+rVV10 relaxation of the starting surface in our DFT code, with other functionals' single points (72 atoms): 608 s on 16 vCPUs (AMD EPYC).", "r²SCAN+rVV10 relaxations of a gas in our DFT code, with other functionals' single points, 7 runs (2 to 5 atoms): 29 to 582 s each on 8 vCPUs (AMD EPYC).", "relaxations with the treatment undone, on the learned potential PET-MAD-S (1.6): 71 s on 16 vCPUs (Intel Xeon).", "r²SCAN+rVV10 relaxations of the surfaces that products leave behind, in our DFT code, with other functionals' single points, 2 runs (70 atoms): 3,005 to 15,264 s each on 16 vCPUs (AMD EPYC, Intel Xeon).", "HSE06 single points in our DFT code, from r²SCAN+rVV10's states (70 atoms): 98 s on one H200.", "a look for atoms to remove, on the learned potential PET-MAD-S (1.6), 2 runs: 18 to 20 s each on 16 vCPUs (AMD EPYC 9755, Intel Xeon).", "basin hopping on the learned potentials PET-MAD-XS and PET-MAD-S (1.6), 4 runs (72 atoms): 808 to 1,607 s each on 16 vCPUs (AMD EPYC, Intel Xeon).", "r²SCAN+rVV10 relaxations of a coverage's candidates in our DFT code, with other functionals' single points, 2 runs (72 atoms): 2,173 to 4,922 s each on 16 vCPUs (AMD EPYC, Intel Xeon).", "relaxations with a learned potential, and not DFT, 4 runs (72 atoms): 1 s each on one shared H100.", "HSE06 single points in our DFT code, from r²SCAN+rVV10's states (67 atoms): 247 s on one H100."]}